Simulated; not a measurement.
{"formula": "ErPd2Si2", "space_group": "I4/mmm", "property": "optical response and colour of a metal", "method": {"name": "r²SCAN", "program": "our DFT code", "known_error": "In our tests on 21 metals, its reflectance near 633 nm missed the measured one by 4 percentage points in the median, but by 19 to 28 in copper, TiN and AuAl₂, and in an earlier test by 38 in VN."}, "notes": ["The spectrum is that of independent particles, without local fields or spin–orbit coupling. The free electrons' damping isn't calculated, but taken as 0.1 eV. The transitions between bands are smeared by 0.1 eV, and their lifetimes, which would smooth peaks and dips, are left out.", "A reflectance is a flat surface's at normal incidence, and the colour is that of its mirror reflection in daylight. They and ε are means over polarisations. The film is free-standing and has that mean ε, and the sunlight is AM1.5G. The sphere is far smaller than the wavelength, and a value for a range is a mean over photon energy.", "The 4f electrons of Er are held in the core, so every transition from or to them is missing.", "The lowest plasmon is taken as the first energy at which ε₁ rises through zero with an ε₂ under 2, or under 5 if that zero is sharp. The strongest peak of energy loss can lie far higher. Over 8 eV ε₁ often grazes zero, so the plasmon can be many eV wide, and another zero could have counted. Its energy hasn't been tested against measurement.", "The remaining notes are on the crystal's structure and ground state.", "Er is calculated as trivalent, with its 4f electrons held in the core, so their moment and levels are left out. Its PAW file is pslibrary's, regenerated with an added f projector that was set by agreement with VASP."], "structure": {"cell": {"a": 4.108, "c": 9.902}, "sites": [["Er", "2a", 0, 0, 0], ["Pd", "4d", 0, 0.5, 0.25], ["Si", "4e", 0, 0, 0.3838]], "relaxed_in": "r²SCAN", "starting_structure": "a measured one from the Crystallography Open Database"}, "values": {"unscreened_plasma_energy_of_free_electrons_eV": 5.6, "least_unscreened_plasma_energy_over_polarisations_eV": 4.78, "polarisation_of_plasmon_and_onset": "along c", "lowest_plasmon_eV": 16.4, "interband_onset_eV": null, "reflectance_percent": {"450 nm": 43, "550 nm": 52, "633 nm": 59, "650 nm": 59}, "permittivity_at_633_nm": {"ε1": -5.6, "ε2": 12}, "interband_ε2": {"0.5 eV": 34, "0.75 eV": 34, "1 eV": 31, "1.25 eV": 21, "1.5 eV": 15, "2 eV": 11, "3 eV": 7.5, "5 eV": 7.4}, "plasmonic_quality_−ε1/ε2_at_633_nm": 0.46, "colour_CIELAB": {"L*": 78, "a*": 3, "b*": 11, "C*": 11}, "sunlight_absorbed_by_an_opaque_piece_percent": 39, "daylight_through_a_10_nm_film_percent": 42, "width_of_hyperbolic_range_eV": 0.0, "absorption_of_a_small_sphere_in_water_um2_per_um3": {"400 to 700 nm": 27, "700 to 1350 nm": 5.7}, "mean_interband_ε2_from_800_to_2500_nm": 27}, "ground_state": {"method": "r²SCAN", "program": "our DFT code", "energy_above_hull_meV_per_atom": 0, "magnetic_order_without_4f_moments": "none"}, "notes_on_the_results": {"notes": ["The free electrons' plasma energy is 5.60 eV (4.8 across c and 7.0 along c). The plasmon is given for light polarised along c, where the crystal conducts best. That polarisation's ε₁ first rises through zero at 3.03 eV, but with an ε₂ of 4.1 that is too damped to count as a plasmon. With such a loss a zero counts only if its width is under a fifth of its energy, and this one's width is 1.06 eV. The lowest zero that is sharp, or has little loss, is the plasmon at 16.40 eV.", "For light polarised along c, the ε₂ of the transitions between bands is already over 1 at 0.3 eV, the lowest energy that is looked at, so no onset is given. A clear window, in which it stays under 1 just above the plasmon, is looked for only where the plasmon lies under 5 eV.", "At 633 nm, by axis, ε is −2.8 + 14i across c and −11 + 8.7i along c. Depending on the polarisation, it reflects 52% across c and 72% along c, a contrast of 20 points.", "Between 0.5 and 5 eV, a small sphere of it in water absorbs with its most prominent peak at 2.76 eV, where its cross-section for each volume is 38 μm² per μm³ and ε is −2.4 + 4.0i for the polarisation that absorbs most. By 5 eV that cross-section has risen further, to 52. The sphere's plasmon needs ε₁ near −3.5 and a small ε₂.", "From 7.16 eV to 8 eV, the highest that is looked at, ε₁ is negative for one polarisation and positive for another, and that is the widest of several such stretches. But to count as hyperbolic it has to be larger in size than ε₂ in both, and no such range is 0.05 eV wide. Within that stretch it comes nearest at 7.92 eV, where ε is 0.65 + 5.5i across c and −1.1 + 5.7i along c."]}, "run_times": {"this_property": ["Our DFT code, r²SCAN single point with independent-particle optics (5 atoms, 864 k-points, 41 empty bands): 3.1 min on 4 vCPUs (AMD EPYC)."]}}